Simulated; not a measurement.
{"formula": "Tm2ZnS4", "space_group": "Pnma", "property": "relaxed structure and ground state", "method": {"name": "r²SCANh", "program": "our DFT code", "in_general": "The crystal is relaxed with density functional theory in our DFT code, a plane-wave PAW code, using r²SCANh, a hybrid of r²SCAN with a tenth of exact exchange, with spin. DFT starts from a learned potential's guess (PET-MAD or PET-OMat) where that lies near the starting structure, and from the starting structure too where the guess goes far. A few collinear magnetic orders are tried wherever a moment survives, and the relaxation keeps the starting symmetry unless such an order lowers it. All this is at 0 K, for perfectly ordered crystals, without zero-point energy, spin–orbit coupling, a Hubbard U or long-range dispersion forces. Here r²SCAN relaxes each crystal first and searches its magnetic orders. r²SCANh then relaxes it again on a coarser k-mesh, and its energy is corrected to the usual mesh by the change that r²SCAN shows between the two. That leaves an error of about 2 meV per atom in an insulator, and up to 20 in a metal. Where both functionals give a crystal no moments and a gap of over 0.15 eV, and r²SCAN shows that the coarser mesh displaces its structure, that is corrected in the same way.", "caveats": ["Tm's empty 4f level may really lie below the conduction band, and narrow the gap.", "Holding 4f in the core can leave false steps in formation energy against La and Lu, which keep it in the valence. We haven't measured them in r²SCANh. A frozen 4f shell overstates the lanthanides' contraction. In our r²SCAN tests against measured cells, insulators' volumes were typically 2% too large with Pr or Nd and 1 to 2% too small with Dy to Tm, against 0.5% too large with Y, La or Lu.", "Our PAW files hold the 4f electrons of Tm in the core, as those of a trivalent ion, so its 4f moments and levels are left out unless a method treats that shell by name."]}, "notes": ["Tm is calculated as trivalent, with its 4f electrons held in the core, so their moment and levels are left out. Its PAW file is pslibrary's, regenerated by Quantum ESPRESSO 7.5's atomic code with an added f projector that was set by agreement with VASP."], "values": {"volume_Å3_per_atom": 22.99, "density_g_per_cm3": 5.49, "formation_energy_eV_per_atom": -2.027, "band_gap_eV": 3.38, "least_direct_gap_eV": 3.38, "magnetic_order_without_4f_moments": "none"}, "structure": {"cell": {"a": 13.296, "b": 7.739, "c": 6.255}, "sites": [["Tm", "4a", 0, 0, 0], ["Tm", "4c", 0.2344, 0.25, 0.4964], ["Zn", "4c", 0.4083, 0.25, 0.9127], ["S", "4c", 0.0706, 0.25, 0.7442], ["S", "4c", 0.4098, 0.25, 0.2768], ["S", "8d", 0.1681, 0.5121, 0.2435]], "relaxed_in": "r²SCANh", "starting_structure": "a measured one from the Crystallography Open Database", "before_relaxation": {"space_group": "Pnma", "cell": {"a": 13.308, "b": 7.769, "c": 6.285}, "sites": [["Tm", "4a", 0, 0, 0], ["Tm", "4c", 0.2335, 0.25, 0.4944], ["Zn", "4c", 0.4074, 0.25, 0.9141], ["S", "4c", 0.0703, 0.25, 0.745], ["S", "4c", 0.41, 0.25, 0.279], ["S", "8d", 0.1682, 0.5129, 0.2421]]}}, "measured": ["Measured at an unlisted temperature: a = 13.308 Å, b = 7.769 Å and c = 6.285 Å (Lemoine et al., Acta Crystallographica C, 1990; COD 9007748). The relaxed volume is 0.9% smaller. In the measured cell, the relaxed fractional coordinates put every atom within 0.02 Å of its measured place."], "notes_on_the_results": {"notes": ["Relaxed Tm₂ZnS₄: space group Pnma, 28 atoms in the primitive cell, 22.99 Å³ per atom, 5.49 g/cm³", "Neighbours: Tm1 has 6 S (2 at 2.67, 2 at 2.68 and 2 at 2.71 Å) [TmS₆ octahedron, angles 84 to 96°]. Tm2 has 6 S at 2.67 to 2.73 Å [TmS₆ octahedron, angles 83 to 96°]. Zn has 4 S (1 at 2.28, 2 at 2.35 and 1 at 2.37 Å) [ZnS₄ tetrahedron, angles 102 to 117°]. S1 has 1 Zn at 2.37 Å and 3 Tm (1 at 2.67 and 2 at 2.68 Å). S2 has 1 Zn at 2.28 Å and 3 Tm (2 at 2.67 and 1 at 2.71 Å). S3 has 1 Zn at 2.35 Å and 3 Tm (1 at 2.71, 1 at 2.72 and 1 at 2.73 Å). The shortest Tm–Zn distance is 3.45 Å and Tm–Tm 3.87 Å.", "Formation energy: −2.027 eV per atom, from hcp Tm (space group P6_3/mmc, with weak ferromagnetic 5d moments in r²SCANh), hcp Zn (space group P6_3/mmc) and orthorhombic S₈ (space group Fddd).", "Holding 4f in the core can leave false steps in formation energy against La and Lu, which keep it in the valence. We haven't measured them in r²SCANh. A frozen 4f shell overstates the lanthanides' contraction. In our r²SCAN tests against measured cells, insulators' volumes were typically 2% too large with Pr or Nd and 1 to 2% too small with Dy to Tm, against 0.5% too large with Y, La or Lu. Tm's empty 4f level may really lie below the conduction band, and narrow the gap.", "Magnetism: no moments. Tm's 4f moment is left out, since its 4f electrons are held in the core.", "r²SCAN had relaxed the crystal to 23.03 Å³ per atom.", "Band gap (r²SCANh): 3.38 eV, direct, at Γ. On this structure r²SCAN's gap is 2.78 eV, and direct."]}, "run_times": {"this_calculation": ["The learned potential PET-OMat, first guess at the structure, which DFT may not use (28 atoms): 7 s on 4 vCPUs (Intel Xeon).", "Our DFT code, r²SCAN single point, 2 runs (28 atoms): 24 s (8 k-points) and 29 s (18 k-points, spin-polarised) on 4 vCPUs.", "Our DFT code, r²SCAN single point, 2 runs (28 atoms, 72 k-points): 10 to 12 s each on 16 vCPUs.", "Our DFT code, r²SCAN relaxation (28 atoms, 18 k-points, 5 steps): 12 s on 16 vCPUs (AMD EPYC).", "Our DFT code, r²SCANh relaxation (28 atoms, 8 k-points, 4 steps): 4.9 min on 16 vCPUs (Intel Xeon).", "Our DFT code, r²SCAN single point with band energies (28 atoms, 18 k-points, bands at 36 k-points): 12 s on 16 vCPUs (Intel Xeon).", "Our DFT code, r²SCAN single point with band energies (28 atoms, 18 k-points, bands at 4 k-points): 25 s on 4 vCPUs (Intel Xeon).", "Our DFT code, r²SCANh single point (28 atoms, 18 k-points): 94 s on 32 vCPUs (AMD EPYC).", "Together these used 2.4 vCPU-hours."]}}